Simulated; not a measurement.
{"formula": "Sr4Au5Ge2", "space_group": "P2/m", "property": "orbital make-up of the electronic states", "method": {"name": "r²SCAN, with Löwdin's projections of the states", "program": "our DFT code", "known_error": "In our tests on 61 crystals, our DFT code and VASP agreed within 0.05 eV on a centre and 1 point on a share nine times in ten, but another choice of orbitals often changes a share by 10 to 60% of itself, and typically moves a centre by 0.1 eV, or by 0.3 for an early metal's d and 0.7 for a metal's p."}, "notes": ["Our DFT code projects the states on free atoms' orbitals, made orthogonal by Löwdin's method, and our own script averages over energy, so counts and shares are approximate.", "A shell's centre is the mean energy of the middle 80% of its filled states, over all its element's atoms, and its marks are the means around their 10% and 90% points. Its count includes its share of the bonds, so a formally empty shell has one too.", "Energies are from the Fermi level, and states are counted down to −12 eV, or −17 for Ge 4s and Ge 4p. A shell may have gaps between its marks, so its centre is a mean and needn't be a level. Weight in a distant band can pull a mark far out, and the centre too.", "Densities of states are of both spins, and are converged to about 5%, except beside narrow peaks and in dips. Those at the Fermi level are averaged over about 0.1 eV, so beside a steep edge they take in its tail.", "The rest of the states lies in shells that aren't named, such as most elements' outer s, or in no orbital, as between the atoms. Most metals' empty p shells aren't projected on, so their neighbours' counts and shares take in part of that weight.", "The empty d shell of Sr is projected on for the shares, and not for the counts.", "The d shell of Sr is wide enough to take in part of the neighbours' states, so its weight at the Fermi level can be too high.", "These states are calculated without spin–orbit coupling, which would split Au 5d."], "structure": {"cell": {"a": 7.549, "b": 4.394, "c": 8.562, "beta": 91.67}, "sites": [["Sr", "2m", 0.2338, 0, 0.3805], ["Sr", "2m", 0.2744, 0, 0.8682], ["Au", "1b", 0, 0.5, 0], ["Au", "2n", 0.0854, 0.5, 0.6494], ["Au", "2n", 0.3516, 0.5, 0.1285], ["Ge", "2n", 0.4335, 0.5, 0.6274]], "relaxed_in": "r²SCAN", "starting_structure": "a calculated one from the Alexandria database"}, "values": {"filled_shells": {"Au 5d": {"electrons_per_atom": 9.8, "centre_eV": -4.59, "lower_mark_eV": -5.4, "upper_mark_eV": -3.5}, "Ge 4s": {"electrons_per_atom": 1.6, "centre_eV": -8.39, "lower_mark_eV": -10.3, "upper_mark_eV": -2.3}, "Ge 4p": {"electrons_per_atom": 3.4, "centre_eV": -2.61, "lower_mark_eV": -6.1, "upper_mark_eV": -0.5}}, "states_at_the_fermi_level_per_eV_per_atom": 0.39, "mean_states_per_eV_per_atom_in_ranges_from_the_fermi_level": {"−1.5 to 0 eV": 0.39, "−0.3 to 0 eV": 0.39, "0 to 0.3 eV": 0.41, "0 to 1.5 eV": 0.48}, "shares_at_the_fermi_level_percent": {"Sr 4d": 36, "Ge 4p": 24, "Au 5d": 7, "Ge 4s": 1, "the rest": 32}, "states_at_the_fermi_level_per_eV_per_atom_of_its_element": {"Sr 4d": 0.39, "Au 5d": 0.062, "Ge 4s": 0.022, "Ge 4p": 0.51}}, "ground_state": {"method": "r²SCAN", "program": "our DFT code", "energy_above_hull_meV_per_atom": 89, "magnetic_order": "none"}, "notes_on_the_results": {"notes": ["Within 1.5 eV of the Fermi level the density of states, per eV and atom and averaged over about 0.1 eV, is highest (0.57) at +0.80 eV. Within 1.5 eV of the Fermi level it is lowest (0.31) at −1.25 eV."]}, "run_times": {"this_property": ["Our DFT code, r²SCAN single point with density of states, 2 runs (11 atoms, 160 k-points, 1,080-point k-mesh for the density of states): 83 to 97 s each on 16 vCPUs (Intel Xeon).", "Of these, the runs added for the analysis of the shells (methods run: r²SCAN) used 22 vCPU-minutes.", "Of these, the runs added for the analysis of the Fermi level (methods run: r²SCAN) used 26 vCPU-minutes.", "A calculation may also rest on runs that weren't added for it."]}}